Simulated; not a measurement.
{"material": "amorphous SiO₂/largely crystalline HfO₂ with an oxide layer of 50% Al and 50% Bi", "family": "dipole layers between amorphous silica and largely crystalline hafnia", "design": {"dopant": "Bi", "codopant": "Al", "share": 50}, "added_cations_1e14_per_cm2": {"Al": 3.63, "Bi": 3.63}, "method": "Learned potentials made this structure. NEP89 quenched the two films, and PET-MAD relaxed them, and then, with every mass set to 25 u, melted the middle of the stack at 5000 K, held it at 3200 K for 4.5 ps, cooled it to 1400 K in 9 ps and then to 100 K, and relaxed it. r²SCAN at 500 eV (PAW, Γ point, dipole correction) then relaxed it for up to 12 steps, towards 0.12 eV/Å. Atoms tagged 0 stayed where the potentials put them, and those tagged 2 moved as one body. The undoped stacks' and crystalline oxides' values were calculated beforehand in the DFT code, with the same PAW files. A threshold shift is the vacuum step of a blank, which is the same stack with a layer of HfO₂, less this stack's.", "check_against_measurements": "This method missed its check: for six elements, differences between mean shifts were 0.32 V off, where 0.25 was allowed and predicting no change gives 0.44. That supports a large change's direction, and not its size. The other quantities are unchecked. Measured with Al alone, in other stacks: +40 mV for each 10¹⁴/cm² (Suarez-Segovia et al., IEEE Electron Device Letters), and +0.12 V for 0.56 nm of its oxide (Zheng et al., IEEE Transactions on Electron Devices, 2022). No measured shift was compared for Bi.", "limits": "There is no silicon channel, gate metal or fixed charge, and the layer was put at the interface by hand. The potentials have no explicit long-range electrostatics. PET-MAD's energies favour large dipoles more than r²SCAN's do, so it probably exaggerates differences between layers. The slab's free faces can set its gap. The melt's height is fixed by an assumed volume for each oxide, which the added thickness mostly repeats.", "note": "This is one small glass. Its step scatters from glass to glass by 0.6 to 1.2 V, depending on the layer, so only the mean of many is a prediction. A state's shares are as the DFT code divides it among the atoms, and another division would give other shares.", "zero_of_the_shifts": "The blank only adds HfO₂ to HfO₂, which should shift nothing, yet its vacuum step lies 0.26 ± 0.05 V from that of the stack with no layer, for an unknown cause. So the zero of these shifts is unsure by about that much, and those from the blank were mostly more negative than the measured ones.", "threshold_shift_of_all_cells_V": {"mean": -0.333, "standard_error": 0.073, "cells": 126, "mean_from_the_stack_with_no_layer": -0.07}, "r2SCAN": {"vacuum_step_hafnia_less_silica_eV": -1.829, "slab_gap_eV": 3.973, "highest_filled_state_shares": {"O": 0.82, "Si": 0.02, "Hf": 0.01, "Bi": 0.14, "Al": 0.01}, "lowest_empty_state_shares": {"O": 0.4, "Si": 0.0, "Hf": 0.6, "Bi": 0.0, "Al": 0.0}, "threshold_shift_V": -0.115, "largest_force_left_eV_per_angstrom": 0.107, "dopants": {"Al": {"effective_coordination_number": 4.18, "oxygen_bond_angstrom": 1.811, "share_of_its_oxygens_on_Si": 0.14, "share_of_its_oxygens_on_Hf": 0.71}, "Bi": {"effective_coordination_number": 3.9, "oxygen_bond_angstrom": 2.218, "share_of_its_oxygens_on_Si": 0.36, "share_of_its_oxygens_on_Hf": 0.57}}, "Si_O_Si_bridges": 45, "oxygens_on_one_Si": 6, "O_O_bonds": 0}, "structure_from_the_learned_potentials": {"cell_angstrom": [10.5, 10.5, 29.0], "elements": "O O O O O Si Si O Si Si Si Si O O O O O O Si O O O Si O Si Si O Si Si O O O O O O Si O O O O Si O O O O Si Si Si O O O Si Si Si O O O O O O O Si O O O Si O O Si Si O O Hf Hf O Hf Hf O Hf O O O O O Hf O O O O Hf O O Hf Hf Hf Hf Hf O Hf O O Hf Hf O O O O O O O O Hf O O Hf O Hf O O O O O Hf O O Hf O O O O O Hf O O O O Hf O Hf O O O Hf O Bi Al Al O Bi O O O Al O Bi O Al O O O O Bi O O", "tags": "11100010101011010011110001001100010111001110101101010011110111000111000021212112221112111112212111112221211122222222222121111112212221112112122211111111111111111111", "positions_angstrom": [[7.389, 0.878, 9.697], [1.014, 7.972, 9.55], [9.729, 8.805, 13.1], [3.056, 2.138, 5.312], [9.836, 2.84, 7.604], [6.588, 8.017, 8.561], [9.13, 7.261, 13.41], [6.633, 6.939, 7.357], [2.637, 8.2, 9.3], [5.746, 5.693, 6.869], [6.079, 4.033, 12.185], [9.728, 3.36, 6.05], [9.085, 9.813, 10.692], [3.958, 1.163, 13.458], [7.892, 8.933, 8.407], [2.76, 0.506, 11.125], [4.562, 0.267, 6.479], [6.863, 2.815, 7.544], [7.624, 6.449, 10.906], [1.929, 2.758, 11.987], [6.838, 1.89, 15.142], [6.605, 7.367, 10.035], [1.737, 2.535, 6.145], [1.404, 1.349, 7.222], [3.181, 6.99, 6.725], [0.202, 6.544, 9.798], [0.522, 5.616, 8.554], [4.098, 9.515, 7.346], [9.464, 10.212, 12.24], [3.917, 9.302, 12.793], [2.936, 9.624, 8.497], [5.341, 8.984, 8.235], [10.031, 4.957, 6.175], [0.354, 0.581, 12.126], [1.696, 6.51, 6.323], [1.414, 1.426, 11.189], [3.519, 8.005, 10.633], [1.989, 7.587, 12.662], [3.284, 7.019, 8.359], [5.412, 4.876, 8.23], [4.031, 0.279, 12.131], [0.681, 1.66, 9.734], [6.84, 5.037, 11.11], [1.871, 3.975, 6.914], [4.437, 3.848, 12.096], [6.883, 3.196, 5.95], [1.249, 6.141, 12.502], [3.013, 3.625, 12.902], [3.531, 8.483, 6.223], [2.253, 5.066, 13.081], [0.426, 2.668, 5.19], [3.583, 7.812, 12.236], [5.512, 3.273, 8.345], [0.095, 1.511, 8.177], [9.098, 6.521, 10.13], [7.912, 7.045, 12.382], [1.002, 5.791, 10.965], [10.308, 6.173, 13.203], [6.562, 4.777, 5.82], [5.386, 0.413, 11.272], [8.468, 0.513, 13.201], [8.456, 10.235, 9.226], [9.449, 0.382, 8.079], [4.343, 6.039, 6.144], [8.344, 2.953, 5.342], [6.32, 1.591, 10.682], [5.46, 2.642, 9.796], [4.55, 6.791, 12.952], [0.892, 5.282, 7.015], [4.426, 1.811, 6.103], [4.299, 2.592, 7.526], [5.72, 2.302, 5.255], [7.408, 1.865, 23.38], [0.49, 2.909, 19.677], [2.155, 0.721, 23.8], [0.272, 8.184, 19.692], [3.907, 1.871, 23.38], [5.571, 9.49, 20.038], [9.326, 0.373, 18.242], [2.152, 5.975, 23.808], [0.404, 3.124, 21.801], [9.155, 8.414, 23.749], [2.428, 6.036, 16.932], [8.778, 7.205, 14.968], [3.974, 2.916, 19.692], [5.659, 0.721, 23.803], [7.542, 6.57, 18.177], [9.259, 1.744, 19.848], [3.23, 9.004, 17.978], [7.501, 2.827, 19.686], [9.197, 4.253, 20.197], [0.402, 5.65, 21.993], [3.902, 7.125, 23.378], [2.177, 0.386, 18.274], [9.155, 9.782, 22.271], [5.865, 5.333, 18.159], [7.299, 8.005, 19.605], [5.836, 4.308, 20.028], [9.258, 5.545, 18.619], [9.092, 9.509, 19.907], [9.152, 5.973, 23.81], [0.404, 1.868, 23.381], [5.656, 9.786, 22.275], [4.015, 1.411, 18.167], [5.654, 5.977, 23.807], [2.123, 9.528, 20.181], [5.729, 1.797, 19.934], [2.181, 4.282, 20.188], [7.407, 0.4, 21.982], [5.654, 3.163, 23.755], [9.156, 3.159, 23.763], [2.154, 9.788, 22.271], [2.151, 8.416, 23.743], [0.404, 8.376, 21.791], [7.405, 7.122, 23.38], [0.404, 0.403, 21.985], [9.154, 4.532, 22.288], [7.414, 3.122, 21.802], [5.651, 8.417, 23.749], [7.484, 1.325, 18.141], [3.905, 8.377, 21.791], [7.692, 4.119, 18.107], [1.741, 7.854, 16.979], [9.13, 6.96, 20.092], [2.212, 1.78, 19.83], [5.78, 0.31, 18.436], [0.547, 9.504, 18.135], [7.409, 8.372, 21.793], [3.904, 5.649, 21.994], [5.69, 4.372, 16.353], [3.908, 0.403, 21.987], [5.655, 4.537, 22.285], [2.156, 3.162, 23.755], [5.308, 10.241, 16.557], [2.131, 6.93, 19.407], [5.39, 6.995, 19.426], [0.403, 7.124, 23.377], [5.513, 7.142, 16.439], [3.745, 8.15, 19.718], [9.153, 0.716, 23.801], [0.456, 1.552, 18.033], [7.406, 5.649, 21.994], [2.152, 4.535, 22.284], [3.906, 3.125, 21.798], [7.446, 3.878, 15.363], [2.216, 5.233, 18.554], [6.225, 8.755, 16.359], [0.54, 4.437, 18.306], [1.903, 9.749, 14.45], [7.356, 9.276, 15.095], [7.17, 9.146, 17.939], [3.212, 3.369, 14.483], [9.15, 8.856, 15.501], [2.931, 8.101, 15.312], [4.266, 1.783, 15.521], [3.88, 4.448, 18.359], [7.818, 0.487, 14.847], [6.791, 2.567, 11.891], [9.126, 0.092, 16.122], [0.422, 8.644, 15.601], [6.413, 4.527, 13.677], [4.135, 6.129, 15.092], [10.48, 7.058, 17.93], [2.41, 0.493, 16.146]]}, "structure_after_r2SCAN": {"cell_angstrom": [10.5, 10.5, 29.0], "elements": "O O O O O Si Si O Si Si Si Si O O O O O O Si O O O Si O Si Si O Si Si O O O O O O Si O O O O Si O O O O Si Si Si O O O Si Si Si O O O O O O O Si O O O Si O O Si Si O O Hf Hf O Hf Hf O Hf O O O O O Hf O O O O Hf O O Hf Hf Hf Hf Hf O Hf O O Hf Hf O O O O O O O O Hf O O Hf O Hf O O O O O Hf O O Hf O O O O O Hf O O O O Hf O Hf O O O Hf O Bi Al Al O Bi O O O Al O Bi O Al O O O O Bi O O", "tags": "11100010101011010011110001001100010111001110101101010011110111000111000021212112221112111112212111112221211122222222222121111112212221112112122211111111111111111111", "positions_angstrom": [[7.45, 0.909, 9.696], [1.007, 7.996, 9.512], [9.744, 8.864, 13.073], [3.056, 2.138, 5.312], [9.836, 2.84, 7.604], [6.588, 8.017, 8.561], [9.159, 7.324, 13.397], [6.633, 6.939, 7.357], [2.63, 8.207, 9.281], [5.746, 5.693, 6.869], [6.102, 4.079, 12.121], [9.728, 3.36, 6.05], [9.134, 9.805, 10.656], [4.025, 1.254, 13.356], [7.892, 8.933, 8.407], [2.828, 0.58, 11.042], [4.562, 0.267, 6.479], [6.863, 2.815, 7.544], [7.642, 6.483, 10.891], [1.957, 2.807, 11.938], [6.96, 2.03, 15.055], [6.599, 7.397, 10.047], [1.737, 2.535, 6.145], [1.404, 1.349, 7.222], [3.181, 6.99, 6.725], [0.193, 6.576, 9.768], [0.522, 5.616, 8.554], [4.098, 9.515, 7.346], [9.524, 10.256, 12.177], [3.934, 9.37, 12.731], [2.936, 9.624, 8.497], [5.341, 8.984, 8.235], [10.031, 4.957, 6.175], [0.439, 0.578, 12.069], [1.696, 6.51, 6.323], [1.465, 1.469, 11.14], [3.517, 8.034, 10.603], [2.014, 7.649, 12.643], [3.284, 7.019, 8.359], [5.412, 4.876, 8.23], [4.087, 0.334, 12.055], [0.688, 1.692, 9.716], [6.897, 5.051, 11.05], [1.871, 3.975, 6.914], [4.462, 3.918, 12.01], [6.883, 3.196, 5.95], [1.269, 6.209, 12.482], [3.047, 3.691, 12.828], [3.531, 8.483, 6.223], [2.29, 5.13, 13.014], [0.426, 2.668, 5.19], [3.603, 7.871, 12.2], [5.512, 3.273, 8.345], [0.095, 1.511, 8.177], [9.092, 6.571, 10.09], [7.946, 7.057, 12.375], [0.979, 5.852, 10.958], [10.344, 6.238, 13.22], [6.562, 4.777, 5.82], [5.458, 0.408, 11.225], [8.54, 0.619, 13.091], [8.47, 10.231, 9.214], [9.449, 0.382, 8.079], [4.343, 6.039, 6.144], [8.344, 2.953, 5.342], [6.371, 1.613, 10.666], [5.477, 2.641, 9.792], [4.604, 6.866, 12.888], [0.892, 5.282, 7.015], [4.426, 1.811, 6.103], [4.299, 2.592, 7.526], [5.72, 2.302, 5.255], [7.52, 2.068, 23.229], [0.592, 3.101, 19.526], [2.268, 0.924, 23.648], [0.379, 8.37, 19.553], [4.02, 2.074, 23.229], [5.688, 9.69, 19.896], [9.431, 0.558, 18.116], [2.265, 6.178, 23.656], [0.517, 3.327, 21.65], [9.268, 8.617, 23.598], [2.492, 6.19, 16.78], [8.822, 7.309, 14.963], [4.086, 3.12, 19.544], [5.772, 0.924, 23.652], [7.652, 6.77, 18.061], [9.368, 1.93, 19.711], [3.347, 9.193, 17.842], [7.61, 3.025, 19.537], [9.299, 4.443, 20.047], [0.515, 5.853, 21.842], [4.015, 7.328, 23.226], [2.282, 0.58, 18.146], [9.268, 9.985, 22.12], [5.979, 5.545, 18.013], [7.414, 8.199, 19.478], [5.95, 4.502, 19.882], [9.366, 5.745, 18.478], [9.196, 9.699, 19.77], [9.265, 6.176, 23.659], [0.517, 2.07, 23.229], [5.769, 9.989, 22.123], [4.128, 1.608, 18.034], [5.767, 6.18, 23.656], [2.245, 9.726, 20.04], [5.838, 1.991, 19.795], [2.288, 4.483, 20.037], [7.52, 0.602, 21.831], [5.767, 3.366, 23.603], [9.268, 3.362, 23.612], [2.267, 9.991, 22.12], [2.264, 8.619, 23.592], [0.517, 8.579, 21.639], [7.518, 7.325, 23.228], [0.517, 0.606, 21.834], [9.267, 4.735, 22.137], [7.527, 3.325, 21.65], [5.764, 8.62, 23.598], [7.596, 1.523, 18.009], [4.018, 8.58, 21.64], [7.804, 4.31, 17.946], [1.858, 8.025, 16.859], [9.251, 7.146, 19.97], [2.321, 1.985, 19.686], [5.898, 0.506, 18.304], [0.665, 9.694, 18.012], [7.522, 8.574, 21.642], [4.016, 5.852, 21.843], [5.795, 4.558, 16.228], [4.021, 0.606, 21.836], [5.768, 4.74, 22.134], [2.269, 3.365, 23.604], [5.407, 10.394, 16.439], [2.244, 7.128, 19.238], [5.499, 7.192, 19.303], [0.516, 7.327, 23.226], [5.595, 7.291, 16.358], [3.859, 8.346, 19.574], [9.266, 0.919, 23.65], [0.56, 1.739, 17.895], [7.519, 5.852, 21.842], [2.265, 4.738, 22.132], [4.019, 3.328, 21.647], [7.547, 4.02, 15.247], [2.317, 5.419, 18.411], [6.316, 8.906, 16.249], [0.645, 4.629, 18.167], [1.971, 9.907, 14.355], [7.451, 9.414, 14.982], [7.293, 9.334, 17.805], [3.254, 3.448, 14.407], [9.236, 8.984, 15.413], [3.033, 8.27, 15.2], [4.362, 1.902, 15.407], [3.988, 4.661, 18.223], [7.92, 0.624, 14.743], [6.81, 2.603, 11.873], [9.228, 0.233, 16.005], [0.505, 8.785, 15.498], [6.422, 4.604, 13.602], [4.213, 6.236, 15.016], [10.572, 7.254, 17.802], [2.503, 0.671, 16.028]]}, "run_times": ["melt and quench of 2 cells with the learned potential PET-MAD, 64 runs (164 atoms): 3,528 to 5,524 s each on 4 vCPUs (AMD EPYC).", "r²SCAN relaxation, 128 runs (164 atoms): 132 to 892 s each on 16 vCPUs (AMD EPYC, Intel Xeon).", "HSE06 single point, 4 runs (164 atoms): 434 to 742 s each on 16 vCPUs (AMD EPYC, Intel Xeon)."]}